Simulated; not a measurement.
{"title": "PH₂C(CH₃)₃(g) → PH₂* + C(CH₃)₃*, at two bonded surface atoms (bare Ge and bare Ge) on otherwise H-covered Ge(110)", "sort": "dissociative adsorption", "process": "epitaxy on Ge from the vapour, or its doping, pretreatment or contamination", "equation": "PH₂C(CH₃)₃(g) → PH₂* + C(CH₃)₃*", "surface": "H-covered Ge(110): unreconstructed. Each dangling bond bears H, except at the reacting site. The site is two bonded surface atoms (Ge and Ge), which are bare. What it costs to uncover a site isn't counted. In the equation, * marks a group on the surface.", "molecules": ["tert-butylphosphine"], "series": [{"series": "dissociative adsorption, as the reaction changes (crystal: Ge; face: (110); cover of the other sites: H; at two bonded surface atoms (bare Ge and bare Ge))", "what_changes": "the reaction", "here": "PH₂C(CH₃)₃(g) → PH₂* + C(CH₃)₃*"}, {"series": "dissociative adsorption, as the crystal changes (reaction: PH₂C(CH₃)₃(g) → PH₂* + C(CH₃)₃*; face: (110); cover of the other sites: H; site: two bonded surface atoms)", "what_changes": "the crystal", "here": "Ge, at two bonded surface atoms (bare Ge and bare Ge)"}, {"series": "dissociative adsorption, as the face changes (reaction: PH₂C(CH₃)₃(g) → PH₂* + C(CH₃)₃*; crystal: Ge; cover of the other sites: H)", "what_changes": "the face", "here": "(110), at two bonded surface atoms (bare Ge and bare Ge)"}], "method": {"slab": "The slab has 5 atomic layers, and was built at the bulk's r²SCAN+rVV10 lattice constants. Its lowest layer is held, as is the underside's ending of H. The top's reconstruction and cover were chosen, and weren't tested against others. For this record DFT relaxed all but the 24 held atoms of the slab's 82 (Ge₆₀H₂₂), in a periodic cell of 12.00 by 11.31 Å at 90° (1.36 nm²) that is 27.5 Å high.", "dft": "Plane-wave PAW DFT in our DFT code, with a cutoff of 510 eV (around which the plane waves fade out), a 2×2 mesh of k-points shifted from Γ by 0.5 and 0.5 of a step, Gaussian smearing of 0.02 eV and a dipole correction. Each gas is one molecule in a box, at the same cutoff. Structures were converged on r²SCAN+rVV10's own forces, to 0.03 eV/Å unless a doubt says otherwise, by our optimiser, in which a learned potential only chooses the next point. Each energy is then a single point with a search for lower electronic states, magnetic ones included. The values in HSE06-D3(BJ), rev-vdW-DF2, RPBE and ωB97M-V are such single points on r²SCAN+rVV10's structures, and not those methods' own minima or saddles. RPBE has no dispersion term, so can put a state that dispersion binds, as it does a large adsorbed molecule, far too high.", "search": "Paths were searched with the potential PET-MAD (PET-MAD-S 1.6, learned from r²SCAN without spin), with D3(BJ) added. From 2 choices of reacting atoms it relaxed 336 poses with the bonds half made, tried to climb from 48 of them to saddles, and drove the bonds from 30 other starts, and found 13 paths, repeats included. One of the lowest paths was then tried in DFT. A path, or another reaction altogether, may exist.", "warnings": "The optimiser's points go through the program's interface for dynamics, which can warn of a trajectory's energy whenever the search jumps to an unrelated structure. A real change of electronic state at a given structure shows against its single point, and is then listed as a doubt."}, "known_errors": ["This sort of step missed our check against measurements. Against 3 measured activation energies of hydrides' and HCl's sticking on Si(001) and Ge(001), with zero-point terms added and the lowest of our mechanisms for each, r²SCAN+rVV10 was off by 0.33 eV on average (98% of their mean size), and too low in each. On the same structures the error was 0.26 eV (77%) in HSE06-D3(BJ), 0.21 eV (62%) in rev-vdW-DF2, 0.19 eV (57%) in RPBE. An apparent activation energy of sticking is only a rough measure of the saddle's energy from the gas.", "In 94 random steps of this kind, a second search with two to four times the tries found a path more than 0.1 eV lower, or one with no barrier, in 6, where barriers averaged 1.0 eV. Six slower ones hadn't ended, and neither search can find a mechanism that wasn't among its routes.", "On our structures, mostly of non-metals, VASP's single points repeated 133 of r²SCAN+rVV10's barriers to 0.008 eV on average (1% of their mean size), and 159 reaction energies to 0.012 eV (1%). A finer k-mesh moved such values by under 0.01 eV on average (under 1%), and by 0.17 eV at most.", "Energies are electronic ones, extrapolated to no smearing, with no zero-point, thermal or entropy terms and no spin–orbit coupling. They hold for this slab and coverage, and the slab's size wasn't varied for this case."], "reacting_bonds": {"where_the_product's_search_began": "PH₂ goes to a surface Ge atom and C(CH₃)₃ to the other", "bonds_to_form": ["P83–Ge8", "C84–Ge4"], "bonds_to_break": ["P83–C84"]}, "outcome": "No path for this step was found, so the barrier is unknown. One search ended thus: “It reacted in another way first.” The product is the lowest that a separate search with the potential found, relaxed by DFT.", "values": [{"quantity": "barrier", "definition": "No path was found.", "eV": null}, {"quantity": "adsorption energy", "definition": "The energy of the adsorbed complex less that of the reactants apart. It's negative where the gas binds, before it reacts. Only places near the reacting sites were searched.", "eV": {"r²SCAN+rVV10": -1.37, "HSE06-D3(BJ)": -1.57, "rev-vdW-DF2": -1.12, "RPBE": -0.25}, "agreement": "The slab's 3 methods with dispersion agree on the sign, and span 0.45 eV, or 33% of r²SCAN+rVV10's value. RPBE, without dispersion, has the same sign as r²SCAN+rVV10."}, {"quantity": "reaction energy", "definition": "The energy of the surface after the step less that of the reactants apart. It's negative where the step releases energy.", "eV": {"r²SCAN+rVV10": -1.49, "HSE06-D3(BJ)": -1.7, "rev-vdW-DF2": -1.04, "RPBE": 0.15}, "agreement": "The slab's 3 methods with dispersion agree on the sign, and span 0.66 eV, or 44% of r²SCAN+rVV10's value. RPBE, without dispersion, has the opposite sign to r²SCAN+rVV10."}], "states": {"about": "All of these are r²SCAN+rVV10's, unless a key names another method. An atom's number is its place in the cell, and a bonded neighbour is any atom within about 1.3 times the sum of the covalent radii, which at a saddle can be a mere contact. Energies count from the surface before the step, with any arriving gas far away. Stiff vibrations are the harmonic ones above 1300 cm⁻¹, of the atoms around the reacting bonds alone. Bader's charges are left out where their basins were doubtful, and on a slab with covalent bonds between like atoms, where their signs can mislead. Löwdin's are on another scale, and are too positive by the electrons that their orbitals miss, as their mean shows. A slab's gap and edges are those of the whole thin slab at its k-points, surface states and underside included, so they aren't the material's own. Those points omit Γ, so they can overstate even the slab's gap, and serve only to compare states. Where a molecule has no bound empty level, its LUMO is a state of its box. The dipole is the whole cell's, and is positive where its positive end is on top.", "in_order": [{"state": "the surface before the step", "is": "a minimum", "bonded_neighbours_Å": {"Ge4": "Ge8 2.43, Ge7 2.43, Ge16 2.43", "Ge8": "Ge4 2.43, Ge5 2.50, Ge20 2.57"}, "loewdin_charges_e": {"Ge4": 0.18, "Ge8": -0.08, "mean of all atoms": 0.03}, "gap_eV": {"r²SCAN+rVV10": 0.98, "HSE06-D3(BJ)": 1.33}, "band_edges_from_the_vacuum_eV": {"r²SCAN+rVV10": {"highest_filled": -5.0, "lowest_empty": -4.02}, "HSE06-D3(BJ)": {"highest_filled": -5.14, "lowest_empty": -3.81}}, "dipole_e_Å": -0.06}, {"state": "the arriving gas", "is": "a molecule of PC₄H₁₁", "lengths_Å": {"P83–C84": 1.88}, "stiff_vibrations_per_cm": [2367, 2375], "bonded_neighbours_Å": {"P83": "H98 1.42, H97 1.42, C84 1.88", "C84": "C89 1.53, C93 1.53, C85 1.53, P83 1.88"}, "loewdin_charges_e": {"P83": 0.2, "C84": -0.04, "mean of all atoms": 0.03}, "homo_lumo_gap_eV": {"r²SCAN+rVV10": 5.8, "HSE06-D3(BJ)": 6.06}}, {"state": "the adsorbed complex", "is": "a minimum off the path, the lowest that was found with the gas whole, which may lie at another site", "energy_eV": -1.37, "lengths_Å": {"P83–C84": 1.85, "P83–Ge4": 2.38, "P83–Ge7": 3.58}, "stiff_vibrations_per_cm": [2424, 2446], "bonded_neighbours_Å": {"Ge4": "P83 2.38, Ge7 2.46, Ge16 2.47, Ge8 2.50", "Ge7": "H78 1.54, Ge19 2.43, Ge6 2.44, Ge4 2.46", "P83": "H98 1.41, H97 1.41, C84 1.85, Ge4 2.38", "C84": "C93 1.53, C85 1.53, C89 1.53, P83 1.85"}, "loewdin_charges_e": {"Ge4": 0.04, "Ge7": 0.06, "P83": 0.59, "C84": -0.05, "mean of all atoms": 0.03}, "gap_eV": {"r²SCAN+rVV10": 1.99, "HSE06-D3(BJ)": 2.34}, "dipole_e_Å": 0.7, "other_bonds_since_the_reactants": "Ge4–P83 formed"}, {"state": "the surface after the step", "is": "a minimum", "energy_eV": -1.49, "lengths_Å": {"P83–Ge8": 2.36, "C84–Ge4": 2.04, "P83–C84": 3.98}, "stiff_vibrations_per_cm": [2376, 2412], "bonded_neighbours_Å": {"Ge4": "C84 2.04, Ge8 2.44, Ge7 2.45, Ge16 2.51", "Ge8": "P83 2.36, Ge20 2.44, Ge4 2.44, Ge5 2.44", "P83": "H97 1.42, H98 1.42, Ge8 2.36", "C84": "C85 1.51, C89 1.52, C93 1.53, Ge4 2.04"}, "loewdin_charges_e": {"Ge4": 0.22, "Ge8": 0.07, "P83": 0.0, "C84": -0.05, "mean of all atoms": 0.03}, "gap_eV": {"r²SCAN+rVV10": 2.09, "HSE06-D3(BJ)": 2.45}, "band_edges_from_the_vacuum_eV": {"r²SCAN+rVV10": {"highest_filled": -4.83, "lowest_empty": -2.74}, "HSE06-D3(BJ)": {"highest_filled": -5.01, "lowest_empty": -2.56}}, "dipole_e_Å": 0.09}]}, "structures": {"about": "Positions in Å of the reacting groups and the atoms that hold them, with the vacuum along +z. The slab is periodic in its plane, so two bonded atoms may be printed a cell apart. The minima and saddles are r²SCAN+rVV10's.", "the surface before the step": "Ge4 2.23 4.63 14.85; Ge5 5.94 4.33 15.20; Ge7 0.05 5.66 15.14; Ge8 4.10 5.95 15.66; Ge16 2.03 2.82 13.22; Ge20 3.94 6.99 13.31", "the surface after the step": "Ge4 2.02 4.35 15.42; Ge5 6.03 4.27 15.16; Ge7 0.00 5.71 15.17; Ge8 4.04 5.70 15.22; Ge16 2.00 2.86 13.40; Ge20 4.02 7.09 13.22; P83 4.21 6.96 17.20; C84 2.02 3.64 17.34; C85 1.24 2.35 17.38; H86 1.17 1.98 18.41; H87 0.22 2.49 17.02; H88 1.71 1.57 16.77; C89 3.44 3.40 17.83; H90 3.39 2.97 18.84; H91 3.98 2.71 17.19; H92 4.01 4.33 17.91; C93 1.33 4.68 18.21; H94 1.39 4.35 19.26; H95 1.80 5.67 18.16; H96 0.27 4.79 17.96; H97 4.08 8.22 16.56; H98 5.63 7.01 17.16"}, "run_times": ["relaxations with the learned potential PET-MAD and D3(BJ) (82 atoms): 18 s on 8 vCPUs (Intel Xeon).", "search for the step's paths with the learned potential PET-MAD and D3(BJ), 2 runs (98 atoms): 2,529 to 7,118 s each on 16 vCPUs (AMD EPYC).", "r²SCAN+rVV10 relaxation in our DFT code, with the learned potential PET-MAD choosing the steps, 8 runs (82 to 98 atoms): 93 to 401 s each on 16 vCPUs (AMD EPYC, Intel Xeon, Intel Xeon 6975P-C).", "r²SCAN+rVV10 single point in our DFT code, with a search for lower electronic states, 8 runs (82 to 98 atoms): 126 to 451 s each on 16 vCPUs (AMD EPYC, AMD EPYC 9755, Intel Xeon).", "r²SCAN+rVV10 relaxation of a molecule in our DFT code, with the learned potential PET-MAD choosing the steps (16 atoms): 19 s on 8 vCPUs (AMD EPYC).", "r²SCAN+rVV10 single point of a molecule in our DFT code, with a search for lower electronic states (16 atoms): 26 s on 8 vCPUs (AMD EPYC).", "r²SCAN+rVV10 search for saddles and their ends in our DFT code, with the learned potential PET-MAD choosing the steps, 2 runs (98 atoms): 2,295 to 9,914 s each on 16 vCPUs (AMD EPYC, AMD EPYC 9755).", "search for the lowest product with the learned potential PET-MAD and D3(BJ) (98 atoms): 284 s on 16 vCPUs (AMD EPYC).", "rev-vdW-DF2 single point of a molecule in our DFT code, with a search for lower electronic states (16 atoms): 16 s on 8 vCPUs (AMD EPYC).", "RPBE single point of a molecule in our DFT code, with a search for lower electronic states (16 atoms): 11 s on 8 vCPUs (AMD EPYC).", "HSE06-D3(BJ) single point of a molecule in our DFT code, with a search for lower electronic states (16 atoms): 23 s on 8 vCPUs (AMD EPYC).", "rev-vdW-DF2 single point in our DFT code, with a search for lower electronic states, 4 runs (82 to 98 atoms): 137 to 209 s each on 16 vCPUs (AMD EPYC, Intel Xeon, Intel Xeon 6975P-C).", "RPBE single point in our DFT code, with a search for lower electronic states, 4 runs (82 to 98 atoms): 80 to 160 s each on 16 vCPUs (AMD EPYC, Intel Xeon).", "HSE06-D3(BJ) single point in our DFT code, with a search for lower electronic states (82 atoms): 23 s on one H200.", "HSE06-D3(BJ) single point in our DFT code, with a search for lower electronic states, 2 runs (98 atoms): 885 to 942 s each on 16 vCPUs (AMD EPYC).", "r²SCAN+rVV10 force constants by finite differences in our DFT code, 4 runs (82 to 98 atoms): 572 to 2,044 s each on 16 vCPUs (AMD EPYC, Intel Xeon).", "r²SCAN+rVV10 force constants by finite differences in our DFT code (16 atoms): 229 s on 8 vCPUs (AMD EPYC).", "ωB97M-V single point in our DFT code, with a search for lower electronic states (98 atoms): 3,820 s on 16 vCPUs (Intel Xeon).", "HSE06-D3(BJ) single point in our DFT code, with a search for lower electronic states (98 atoms): 31 s on one H100.", "ωB97M-V single point in our DFT code, with a search for lower electronic states (98 atoms): 75 s on one H100."]}